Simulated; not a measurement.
{"formula": "Ca2CoNb2O8", "space_group": "C2/c", "property": "magnetic ground state among collinear orders", "method": {"name": "r²SCAN+U (U = 2.3 eV on Co)", "program": "dft", "known_error": "On oxides and halides with a U in our tests, it told rightly whether a magnet has a net moment or is an antiferromagnet in 158 of 184, missed measured ordered moments by 0.3 μB on average, and gave an order to 10 of 11 that really have none. Its competing phases and elements may have used any of our builds. Put on one zero, their energies agreed within 0.13 meV per atom in nine of ten, but about one magnetic run in fifty ended in another state."}, "notes": ["The moments are spins alone, and a site's is that within a sphere whose radius is about 0.4 of its atom's shortest bond.", "A label such as O1 counts that element's sites, in the structure's order.", "In our tests on oxides, the gap in r²SCAN with a U missed measured ones by 0.5 eV on average, and was about as often too wide as too narrow."], "caution": "Some of these results are doubtful; see the notes after them.", "structure": {"cell": {"a": 18.774, "b": 6.208, "c": 5.448, "beta": 91.2}, "sites": [["Ca", "8f", 0.2082, 0.1914, 0.244], ["Co", "4e", 0, 0.1366, 0.25], ["Nb", "8f", 0.1101, 0.3436, 0.7612], ["O", "8f", 0.0557, 0.1449, 0.5868], ["O", "8f", 0.0694, 0.372, 0.0966], ["O", "8f", 0.1826, 0.4437, 0.518], ["O", "8f", 0.1827, 0.1442, 0.8466]], "relaxed_in": "r²SCAN+U (U = 2.3 eV on Co)", "starting_structure": "a calculated one from the Materials Project"}, "values": {"magnetic_order": "ferromagnetic", "kind_of_order_is_decided_in_this_method": false, "net_moment_μB_per_formula_unit": 3.0, "magnetisation_T": 0.22, "site_moments_μB": {"Co": 2.63, "O1": 0.04}, "list_of_orders": [{"order": "spins opposed in none of the Co–Co pairs at 3.21 Å, none at 5.27 Å and all at 9.82 Å", "energy_meV_per_magnetic_atom": 0.0}, {"order": "parallel spins", "energy_meV_per_magnetic_atom": 0}, {"order": "spins opposed in none of the Co–Co pairs at 3.21 Å, all at 5.27 Å and half at 9.82 Å", "energy_meV_per_magnetic_atom": 0.1}, {"order": "spins opposed in half of the Co–Co pairs at 3.21 Å, half at 5.27 Å and half at 9.82 Å", "energy_meV_per_magnetic_atom": 0.9}, {"order": "spins opposed in all of the Co–Co pairs at 3.21 Å, none at 5.27 Å and half at 9.82 Å", "energy_meV_per_magnetic_atom": 2.8}]}, "ground_state": {"method": "r²SCAN+U", "program": "dft", "energy_above_hull_meV_per_atom": 99}, "notes_on_the_results": {"notes": ["By their coarse meshes of k-points, the list's energies can be several meV off.", "The magnetic order is undecided, since the lowest states are too close to rank with confidence. One of them has opposed spins and no net moment, and the values are for another.", "This is the lowest state found from ten collinear starts. The list's distances and energies, per Co, are from rougher runs with fewer k-points, on the structure relaxed from parallel spins. With the full k-points, and relaxed only where that promised a gain, the best other state lies within 0.1 meV per Co of it. In the rougher runs, an opposed order at +2.8 meV per Co has a gap in r²SCAN+U that is 0.19 eV wider than parallel spins'. The list leaves out further states, from +0.9 up.", "The electrons with a U may settle in several states, and this is the lowest that a search found in this cell. A run that starts from free atoms' orbitals, with high parallel spins, ends instead in another insulating state. That lies 5 meV per atom above the lowest state that a search of the orbitals finds, with both on a starting guess that a learned potential had relaxed and DFT hadn't."]}}